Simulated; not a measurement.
{"formula": "HgBeS2", "space_group": "Pna2_1", "property": "point defect", "of": {"defect": "S vacancy", "site": ["S", "4a", 0.1122, 0.1553, 0.5956]}, "method": {"name": "r²SCAN supercell at one k-point, searched from several starting structures in PBEsol, corrected for its size, and set against HSE06's band edges", "program": "VASP 6.6.1, with our DFT code for the band edges and the permittivity, and pydefect 0.10.1 for the correction", "known_error": "Seven anion vacancies' levels were 0.6 eV from measured ones on average; formation energies were 0.5 eV off for Schottky and Frenkel pairs, nearly all in halides, and a like calculation of neutral oxygen vacancies was 0.8 eV off."}, "notes": ["The remaining notes are on the crystal's structure and ground state.", "The gap in r²SCAN is typically 20 to 30% too narrow, by our tests."], "caution": "Some of these results are doubtful; see the notes after them.", "structure": {"cell": {"a": 6.446, "b": 7.65, "c": 6.249}, "sites": [["Hg", "4a", 0.0867, 0.1249, 0], ["Be", "4a", 0.0701, 0.6254, 0.0065], ["S", "4a", 0.0507, 0.5936, 0.6683], ["S", "4a", 0.1122, 0.1553, 0.5956]], "relaxed_in": "r²SCAN", "starting_structure": "a calculated one from the Alexandria database"}, "values": {"host_band_gap_eV": 2.58, "stable_charges": [2, 0, -2], "further_charges_may_be_stable": true, "transition_levels": [{"charges": "+2/0", "above_valence_band_eV": 1.07, "below_conduction_band_eV": 1.51}, {"charges": "0/-2", "above_valence_band_eV": 2.46, "below_conduction_band_eV": 0.12}], "formation_energy_with_fermi_level_at_valence_band_top_eV": {"+2": -0.69, "+1": 0.9, "0": 1.44, "-1": 3.96, "-2": 6.35}, "formation_energy_with_fermi_level_in_mid_gap_eV": 1.44, "growth_for_these_energies": {"favours_the_defect": "most", "chemical_potentials_from_elements_at_0_K_eV": {"S": -0.48}, "in_equilibrium_with": ["the phases into which the crystal would decompose, in its place", "elemental Hg", "solid HgS from the Materials Project"]}, "opposite_growth": {"chemical_potentials_from_elements_at_0_K_eV": {"S": 0.0}, "in_equilibrium_with": ["the phases into which the crystal would decompose, in its place", "elemental S"], "adds_to_formation_energy_eV": 0.48}, "capture_of_a_carrier": {"charge_before": -2, "captures": "hole", "zero_phonon_line_eV": 2.39, "relaxation_energy_eV": 0.63, "mean_phonon_energy_meV": 27, "huang_rhys_factor": null, "classical_barrier_to_nonradiative_capture_eV": 1.22, "emission_peak_if_radiative_eV": 1.76, "emission_width_at_300_K_eV": 0.45}}, "ground_state": {"method": "r²SCAN", "program": "our DFT code", "energy_above_hull_meV_per_atom": 44, "magnetic_order": "none"}, "notes_on_the_results": {"notes": ["Charges from +2 to −2 were calculated, in a supercell of 64 atoms whose images lie 11.8 Å apart. There, at one mean-value k-point, away from Γ, VASP relaxed 15 defect structures with PBEsol, and then, with r²SCAN, the best at each charge that the defect held. A relaxation stops, often at its first step in the second functional, once it is predicted to gain under 4 meV more in the first or 8 meV in the second, and that gain is counted. One that runs out of steps may have up to 50 meV left. The size correction (after Kumagai and Oba) uses a static permittivity of 12.7 to 13.5 by axis. Of two sites it is on the one that is lowest at a charge of +2, by 0.16 eV in PBEsol. Its other charges were started only there, and on another site its levels may differ.", "Aligned by the mean electrostatic potential, HSE06's valence-band top lies 0.40 eV below r²SCAN's, and its conduction-band bottom 0.19 eV above r²SCAN's, whose gap is 1.99 eV with the supercell's settings. These values leave out spin–orbit coupling, which hardly changes the ground state's gap. Unless it is said below, a deep level stays put while those edges move, so its depth changes by that edge's shift.", "The level (+2/0) takes more than one electron at once (negative U), and there the charge +1 lies 0.52 eV higher. The level (0/−2) takes more than one electron at once, but there the charge −1 lies 0.06 eV higher, so near that a negative U isn't shown.", "At a charge of +2, its 2 nearest Be (at first 2.13 Å away) move about 0.6 Å outwards, and its 2 nearest Hg (at first 2.56 Å away) move about 0.55 Å outwards. At a charge of 0, its 2 nearest Be (at first 2.13 Å away) move about 0.55 Å outwards, and its 2 nearest Hg (at first 2.56 Å away) move about 0.7 Å inwards. At a charge of −2, one Hg atom nearby moves 1.5 Å towards the site, and then has 2 Be at 2.60 to 3.13 Å, 2 Hg at 2.92 to 3.12 Å and 2 S at 3.03 to 3.08 Å, while one other Hg atom moves 1.3 Å towards the site.", "These energies put the crystal 44 meV per atom above its competing phases of other formulas, so it is taken as level with them, which narrows the chemical potentials' range or fixes them.", "At a charge of −2 the defect can capture a hole from the valence-band top, which frees 2.39 eV. The atoms then move, by 12.6 amu^½ Å in mass-weighted distance, and give 0.63 eV to phonons, so the emission peaks at 1.76 eV. Of that relaxation, 0.12 eV is the correction for the cell's size, mostly for the ions' polarisation beyond it. The motion and its forces are only those within the cell. By the forces that set off that motion, the phonons' mean energy is 27 meV, and so the Huang–Rhys factor is 23. That makes the band 0.31 eV wide at half its height in the cold, and 0.45 eV at 300 K. The two states' parabolas cross 1.2 eV up, which is the classical barrier to capture without light. Any error in HSE06's gap passes into these energies. This capture is at the level (−1/−2), 2.39 eV above the valence-band top and 0.18 eV below the conduction-band bottom. That isn't among the levels above, since the state at a charge of −1 misses being stable by 0.06 eV where it comes nearest. In that state, with one unpaired electron and 57% of the atoms' spin on two Hg, one Hg atom nearby moves 1.0 Å towards the site, and then has 1 Hg at 2.79 Å, 3 S at 2.90 to 3.18 Å and 2 Be at 3.31 Å, while one other Hg atom moves 0.8 Å towards the site. Stiff modes rule the phonons' mean energy, and far softer ones the atoms' motion, so that Huang–Rhys factor can't be trusted. In our tests in GaN, this method's emission peaks were 0.15 to 0.9 eV too low.", "That near the conduction-band bottom, and at so high a charge, (0/−2) may not lie in the gap at all, given the error of the correction for the cell's size.", "With the Fermi level less than 0.35 eV above the valence-band top its energy is below zero, so it would form until it had pushed the Fermi level back.", "The level (0/−2) lies inside r²SCAN's own conduction band, and would leave the gap if it moved with that edge to HSE06's. Only the nearest neighbours are listed, so longer bonds may be left out. HSE06 often makes so wide a gap too narrow, by a few tenths of an eV or, in the widest, by over 2 eV, so levels may lie further from one edge or both than is given, and one just inside the true gap may be missed. The edges' error also passes into the formation energies of charged states, and of those with a shallow or localised carrier."]}, "run_times": {"this_property": ["Our DFT code, r²SCAN single point (16 atoms, 36 k-points): 13 s on 4 vCPUs (AMD EPYC).", "Our DFT code, HSE06 single point (16 atoms, 36 k-points): 59 s on 16 vCPUs (AMD EPYC).", "Our DFT code, r²SCAN single point with band energies (16 atoms, 64 k-points, bands at 4 k-points): 16 s on 4 vCPUs (AMD EPYC).", "Our DFT code, r²SCAN DFPT Γ-point phonons, permittivity and Born charges with their ground state (16 atoms, 54 k-points, further k-points of its own for the field's response): 54 s on 16 vCPUs (AMD EPYC).", "pydefect, finite-size charge corrections, 17 runs: 2 to 3 s each on 4 vCPUs (AMD EPYC), summing to 46 s.", "Its runs, timed or not, include those on the perfect crystal, and any on an element, but not those behind its hull of competing phases."]}}